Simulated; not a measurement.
{"title": "A matched pair for the selective deposition of Ru: Ru(acac)₂(CO)₂, with Hacac as the inhibitor, on Ru(0001) and on SiOCH", "precursor": "Ru(acac)₂(CO)₂ [bis(acetylacetonato)dicarbonylruthenium]", "inhibitor": "Hacac [acetylacetone (enol)]", "co-reactant": "H₂ [hydrogen]", "series": ["Selective deposition: each precursor, after Hacac [acetylacetone (enol)], on two surfaces. The first is bare Ru(0001), and the second is methylated amorphous SiO₂ (a model of SiOCH), with 2.8 Si–CH₃ and 1.4 OH per nm²", "Selective deposition: Ru(acac)₂(CO)₂ [bis(acetylacetonato)dicarbonylruthenium], after each inhibitor, on two surfaces. The first is bare Ru(0001), and the second is methylated amorphous SiO₂ (a model of SiOCH), with 2.8 Si–CH₃ and 1.4 OH per nm²"], "method": "Plane-wave PAW DFT, on periodic slabs. Learned potentials quenched any glass and proposed the poses and paths, and r²SCAN+rVV10 refined the lowest, so it gives the structures, bond lengths and charges. The other functionals' energies are single points on those structures, with hybrids only where the slab has a gap. A lower pose or path may exist, and only a few sorts of first reaction were searched. On a layer those were up to three sorts at what is left of the surface, and one attack on the inhibitor.", "known_errors": "Such calculations failed our test of whether they predict a measured selectivity. A kinetic rule, which we fixed beforehand, turned their energies into a call of growth on one surface, on the other, or with no selectivity. It was right for 22 of 50 published cases (44%), where always saying “no selectivity” is right for 25. Of the 25 selective cases it got 6 and had 3 backwards, and it called 9 of the other 25 selective. Where all the functionals agreed it was right for 19 of 38. On 24 further cases it got 11, as does that same guess. This tests the slabs, the energies and that rule together, and says nothing of any one energy's accuracy. The simpler comparisons of rates that are given here weren't tested themselves, and neither they nor the methods' agreement should be read as a forecast of whether or where a film grows. Each surface is one small, ideal patch, which is taken to stay as it is. A rate is that of the most reactive site that was found, however scarce, so a face with few such sites can seem as reactive as one with many. Steps, grain boundaries, dirt, later reactions, the precursor's decomposition in the gas and the growth of nuclei are left out, so a ratio of first steps' rates isn't a film's selectivity. This method's transition states missed our check against measurements: r²SCAN+rVV10 put 18 of 19, mostly of small molecules on silicon and metals, lower against the gas than experiments do, and was off by 0.38 eV on average (76% of their mean size, or 3.7 decades in a rate at 250 °C), and rev-vdW-DF2 by 0.30 eV (59%). A second check judged r²SCAN+rVV10's mean errors by pass marks that we fixed beforehand. Its measurements are mostly of small molecules, and its desorptions mostly of weakly bound ones, near 200 K. The 55 free-energy barriers to desorption from metals were 22% off, mostly too high, which passes, but is no better than guessing one value for all (rev-vdW-DF2 was 30% off, mostly too low, and misses). Without Au and Ag r²SCAN+rVV10's error is 32%, which would miss. The 31 on bare oxides and graphite were 18% off, which passes (rev-vdW-DF2 was 29% off, and misses). The 20 prefactors of desorption were 1.5 decades off, mostly too high, which only just passes, but is no better than guessing one value for all. The 16 free-energy barriers to a first reaction on metals were 26% off, mostly too low, which misses (rev-vdW-DF2 was 26% off, mostly too low, and misses). The 14 free-energy barriers to a layer's decomposition on metals were 51% off, mostly too high, which misses, and is no better than guessing one value for all (rev-vdW-DF2 was 50% off, and misses). The worst was four times too high, in a perfect layer that left its fragments no free site, and 3 more layers gave no value. The 10 chances that a precursor reacts at a collision were 4.2 decades off, too high in 8, which misses, and is no better than guessing one value for all (rev-vdW-DF2 was 4.0 decades off, too high in 8, and misses). About half of those references are our estimates from the dose that saturates a face, whereas the calculation is for its best site. The 12 chances that H₂ or CH₄ reacts at a collision with a metal were 1.6 decades off, too high in 12, which passes (rev-vdW-DF2 was 1.0 decades off, too high in 10, and passes). The 43 full layers' densities were 27% off, which misses. On metals the outcome was right for 42 of 43 molecules that react on heating, and 18 of 27 that leave whole, which misses. Another 5 of its slowest cases hadn't ended. No rate was checked for a precursor of Mo, Ru or Hf, on a native oxide, or for any precursor on a layer. The SiOCH slab may not be in its lowest form. ", "definitions": "Energies are electronic ones, in eV, with no zero-point term. A binding energy, a top and a reaction energy count from the surface and the molecule apart, and are negative where they lie lower. A reaction's top is its highest saddle, or what stands in for one, and its products may lie higher still. Its barrier is that top above the whole molecule's bound state, as it's given. No barrier was searched between that state and the gas or a path's start, so the desorption barrier is taken as the binding's size. A reaction's values are those of the site where its path was followed, and its product may lie lower at another. A table of the fastest reaction's rates takes each method's own fastest at each temperature. But on a layer each reaction's way in from the gas was followed too, and gives the top where it's the harder step. A layer's loss counts from the intact layer, with any co-reactant apart. It's that of one of the better-held molecules, so a weaker one may go sooner, and the last ones later. A method that has no value for it is given r²SCAN+rVV10's in the fates. Those and the uptakes are a freshly dosed layer's, before any co-reactant. A star marks what is bound to the surface, and ·H a molecule or ligand that has taken up a hydrogen.", "rates": {"about": "Rates are by transition-state theory, from each named method's energies on r²SCAN+rVV10's structures, with a value for each temperature. The spread is the range of the methods' logarithms. rev-vdW-DF2 and optB88-vdW are close kin, so their agreement shows little. Gases are ideal, with their translation, rigid rotation, symmetry number and spin. Calculated vibrations are r²SCAN+rVV10's harmonic ones, of the whole molecule and of the surface's light atoms that it engages. A small imaginary one counts as real, and any under 50 cm⁻¹ is raised to that. Estimated vibrations come from a rule of ours, which turns a gas's rigid motions into soft vibrations and is fitted to calculated ones, so their prefactors are only typical ones. On 919 calculated states, most of them outside that fit, it misses the free energy's thermal part by 12% on average (about 13-fold in a rate at 280 °C), and by far more with bulky ligands, so it's shifted to match a like calculated state where there is one. For a bulky precursor that is bonded or reacting on an insulator's layer, that shift instead comes from fits of ours to how tightly its structure is held, made on about 4,000 calculated states. With each face left out in turn, they miss those states' thermal part by 5% on average (about threefold in a rate at 250 °C). They're less sure in the most crowded states, and at a top that is no saddle. On a conductor's layer the same fits are used, and are less sure, since they were made on insulators. They're corrected there by half of their mean miss on the clean face, for that precursor or else for others. Every site is taken to cover 0.2 nm², to match the calculated one, to ignore its neighbours and to trap each molecule that strikes it while it's empty. Desorption follows from that by detailed balance. “At once” marks a constant over kT/h, about 10¹³ s⁻¹, where this theory fails and no spread is given. A reaction's rate is how fast an unreacted site is converted for good, if that were its only reaction. A product can fall back until its by-product leaves, or until a further step uses it up, which is assumed to take a second. Only the time that a site spends unreacted is counted, so a rate can exceed that step's. A layer's group that leaves as a molecule counts as lost only once it's in the gas. An H atom that splits off an arriving molecule on a metal is assumed not to return. The rate includes the wait for a molecule, so it can't exceed the collisions, and methods that all reach that limit may still differ on the barrier. Tunnelling, other conformers and a weakly bound molecule's free gliding are left out, so the spread isn't the whole error. These are single steps on an ideal face, and not rates of growth.", "celsius": [150, 250, 350], "pressures_Pa": {"precursor": 10, "inhibitor": 100, "co-reactant": 100}}, "surfaces": {"Ru(0001)": {"is": "bare Ru(0001)", "work_function_eV": {"r²SCAN+rVV10": 5.14}}, "SiOCH": {"is": "methylated amorphous SiO₂ (a model of SiOCH), with 2.8 Si–CH₃ and 1.4 OH per nm²", "note": "This is one patch of 1.5 nm² of one glass, whose sites differ from each other and from other patches'. It has strained small rings, and hollows about 5 Å deep. Its methyls are all on top, where a real low-k film also has them inside, and often pores.", "slab's_band_edges_from_the_vacuum_eV": {"r²SCAN+rVV10": {"highest_filled": -7.73, "lowest_empty": -1.43}, "HSE06-D3(BJ)": {"highest_filled": -8.57, "lowest_empty": -1.24}}}}, "precursor_on_the_clean_surfaces": {"Ru(0001)": {"cell": "1.57 nm², 100 atoms before the gas, 3×3 k-points and 540 eV", "doubts": ["Some of these results are doubtful; see the notes after them."], "whole_molecule": {"held_by": "5 bonds between its C and the face's Ru, 3 bonds between its Ru and the face's Ru and 4 bonds between its O and the face's Ru", "shortest_distances_Å": {"its C to the face's Ru": 2.04, "its Ru to the face's Ru": 2.56, "its O to the face's Ru": 2.09}, "its_most_stretched_bond": "Ru–O, by 116%", "bader_charge_of_the_bound_molecule_e": -1.45, "binding_energy_eV": {"r²SCAN+rVV10": -4.32, "rev-vdW-DF2": -3.51, "optB88-vdW": -3.38, "spread": "0.94 eV (22%)"}, "vibrations": "calculated", "desorption": {"log10_prefactor_per_second_at_250_C": 20.9, "log10_rate_constant_per_second": {"r²SCAN+rVV10": [-31.3, -21.3, -14.5], "rev-vdW-DF2": [-21.7, -13.5, -8.0], "optB88-vdW": [-20.1, -12.2, -6.9], "spread": [11.2, 9.1, 7.6]}}}, "fastest_reaction_by_r²SCAN+rVV10_at_250_C": {"equation": "Ru(acac)₂(CO)₂ → C₁₂H₁₃O₆Ru* + H*, by C–H scission", "doubts": ["Some of these results are doubtful; see the notes after them."], "sort": "scission of one of its C–H bonds", "lengths_at_its_top_Å": {"C–H, parting": 1.4}, "bader_charge_of_the_gas's_atoms_at_its_end_e": -1.39, "reaction_energy_eV": {"r²SCAN+rVV10": -4.4, "rev-vdW-DF2": -3.51, "optB88-vdW": -3.37, "spread": "1.03 eV (23%)"}, "vibrations": "calculated and estimated", "log10_prefactor_per_second_at_250_C": 12.0, "notes_on_the_results": {"doubts": ["By r²SCAN+rVV10 at 250 °C its H could return within a second, so its rate holds only if that H is carried off.", "Its reaction energy is that of a lower form of the product, to which no way was calculated."]}}, "other_reactions": [{"equation": "Ru(acac)₂(CO)₂ → Ru(acac)₂(CO)* + CO*", "doubts": ["Some of these results are doubtful; see the notes after them."], "r²SCAN+rVV10": {"reaction_energy_eV": -4.27}, "notes_on_the_results": {"doubts": ["At 250 °C its product mostly falls back.", "Its reaction energy is that of a lower form of the product, to which no way was calculated."]}}, {"equation": "Ru(acac)₂(CO)₂ → Ru(acac)(CO)₂* + acac*", "doubts": ["Some of these results are doubtful; see the notes after them."], "r²SCAN+rVV10": {"reaction_energy_eV": -4.32}, "notes_on_the_results": {"doubts": ["At 250 °C its product mostly falls back.", "One of its bonds parts where no saddle was located, so its saddle is that of another stage.", "On its path the molecule comes near its periodic image, so the values include that contact.", "Its reaction energy is that of a lower form of the product, to which no way was calculated."]}}], "notes_on_the_results": {"doubts": ["The bound molecule has a bond far longer than in the gas (Ru–O, by 116%), so it's only loosely called whole. Its binding, and the barriers that count from it, are those of a molecule that has already opened or partly come apart."]}}, "SiOCH": {"cell": "1.45 nm², 109 atoms before the gas, 1×1 k-points and 540 eV", "doubts": ["Some of these results are doubtful; see the notes after them."], "whole_molecule": {"held_by": "1 hydrogen bond between its O and the face's H", "shortest_distances_Å": {"its O to the face's H": 1.87}, "bader_charge_of_the_bound_molecule_e": 0.02, "binding_energy_eV": {"r²SCAN+rVV10": -1.08, "rev-vdW-DF2": -0.96, "optB88-vdW": -1.36, "HSE06-D3(BJ)": -1.18, "ωB97M-V": -1.18, "spread": "0.40 eV (37%)"}, "vibrations": "calculated", "desorption": {"log10_prefactor_per_second_at_250_C": 19.8, "log10_rate_constant_per_second": {"r²SCAN+rVV10": [8.1, 10.4, 11.9], "rev-vdW-DF2": [9.5, 11.5, 12.8], "optB88-vdW": [4.8, 7.7, 9.6], "HSE06-D3(BJ)": [6.9, 9.4, 11.0], "ωB97M-V": [7.0, 9.4, 11.1], "spread": [4.7, 3.8, 3.2]}}}, "fastest_reaction_by_r²SCAN+rVV10_at_250_C": {"equation": "O–H* + Ru(acac)₂(CO)₂ → O–Ru(acac)(CO)₂* + Hacac (one of its paths)", "sort": "exchange of its acac with the face's O–H", "lengths_at_its_top_Å": {"O–H, parting": 1.0, "H–O, forming": 1.51, "Ru–O, forming": 2.65}, "reaction_energy_with_the_by_product_in_the_gas_eV": {"r²SCAN+rVV10": 0.92, "rev-vdW-DF2": 0.84, "optB88-vdW": 0.69, "HSE06-D3(BJ)": 0.62, "ωB97M-V": 0.91, "spread": "0.30 eV (33%)"}, "the_same_with_the_product_settled_to_a_lower_form_which_the_rates_do_not_use_eV": {"r²SCAN+rVV10": 0.8, "rev-vdW-DF2": 0.74, "optB88-vdW": 0.52, "HSE06-D3(BJ)": 0.44, "ωB97M-V": 0.71, "spread": "0.36 eV (45%)"}, "desorption_barrier_of_the_by_product_eV": {"r²SCAN+rVV10": 1.42, "rev-vdW-DF2": 1.21, "optB88-vdW": 1.48, "HSE06-D3(BJ)": 1.22, "ωB97M-V": 1.48, "spread": "0.27 eV (19%)"}, "vibrations": "calculated", "log10_prefactor_per_second_at_250_C": 12.7}, "other_reactions": [{"equation": "O–H* + Ru(acac)₂(CO)₂ → O–Ru(acac)(CO)₂* + Hacac (one of its paths)", "doubts": ["Some of these results are doubtful; see the notes after them."], "r²SCAN+rVV10": {"reaction_energy_with_the_by_product_in_the_gas_eV": 1.14, "the_same_with_the_product_settled_to_a_lower_form_which_the_rates_do_not_use_eV": 0.84}, "notes_on_the_results": {"doubts": ["Its rate has the by-product leave before the product takes its settled form. If the two go together, the reaction may last more readily than its rate says, by up to 2.6 decades in r²SCAN+rVV10 at 250 °C."]}}, {"equation": "Ru(acac)₂(CO)₂ → Ru(acac)₂(CO)* + CO", "r²SCAN+rVV10": {"reaction_energy_with_the_by_product_in_the_gas_eV": 0.68}}], "notes_on_the_results": {"doubts": ["D3's coefficients for Ru switch near these structures, by a step of about 0.10 eV for each such atom, so HSE06-D3(BJ)'s values are less sure."]}}}, "inhibitor_on_the_clean_surfaces": {"Ru(0001)": {"cell": "1.01 nm², 64 atoms before the gas, 3×3 k-points and 540 eV", "whole_molecule": {"held_by": "4 bonds between its C and the face's Ru, 2 bonds between its O and the face's Ru and 1 bond between its H and the face's Ru", "shortest_distances_Å": {"its C to the face's Ru": 2.18, "its O to the face's Ru": 2.11, "its H to the face's Ru": 1.83}, "its_most_stretched_bond": "C–H, by 9%", "bader_charge_of_the_bound_molecule_e": -0.6, "binding_energy_eV": {"r²SCAN+rVV10": -2.17, "rev-vdW-DF2": -1.67, "optB88-vdW": -1.52, "spread": "0.65 eV (30%)"}, "vibrations": "calculated", "desorption": {"log10_prefactor_per_second_at_250_C": 20.0, "log10_rate_constant_per_second": {"r²SCAN+rVV10": [-6.1, -1.1, 2.3], "rev-vdW-DF2": [-0.2, 3.7, 6.3], "optB88-vdW": [1.5, 5.1, 7.5], "spread": [7.6, 6.2, 5.2]}}}, "fastest_reaction_by_r²SCAN+rVV10_at_250_C": {"equation": "Hacac → C₅H₇O₂* + H*, by C–H scission", "doubts": ["Some of these results are doubtful; see the notes after them."], "sort": "scission of one of its C–H bonds", "lengths_at_its_top_Å": {"C–H, parting": 1.39}, "bader_charge_of_the_gas's_atoms_at_its_end_e": -1.01, "barrier_eV": {"r²SCAN+rVV10": 0.03, "rev-vdW-DF2": 0.03, "optB88-vdW": 0.06, "spread": "0.03 eV"}, "reaction_energy_eV": {"r²SCAN+rVV10": -3.0, "rev-vdW-DF2": -2.44, "optB88-vdW": -2.28, "spread": "0.72 eV (24%)"}, "vibrations": "calculated", "notes_on_the_results": {"doubts": ["Its reaction energy is that of a lower form of the product, to which no way was calculated."]}}, "log10_rate_of_the_fastest_reaction_per_site_per_second": {"r²SCAN+rVV10": [5.4, 5.4, 5.3], "rev-vdW-DF2": [5.4, 5.4, 5.3], "optB88-vdW": [5.4, 5.4, 5.3], "spread": [0.0, 0.0, 0.0]}, "other_reactions": [{"equation": "Hacac → acac* + H*, by O–H scission", "doubts": ["Some of these results are doubtful; see the notes after them."], "r²SCAN+rVV10": {"reaction_energy_eV": -2.68}, "notes_on_the_results": {"doubts": ["Its reaction energy is that of a lower form of the product, to which no way was calculated."]}}]}, "SiOCH": {"cell": "1.45 nm², 109 atoms before the gas, 1×1 k-points and 540 eV", "whole_molecule": {"held_by": "1 hydrogen bond between its O and the face's H", "shortest_distances_Å": {"its O to the face's H": 1.67}, "bader_charge_of_the_bound_molecule_e": 0.04, "binding_energy_eV": {"r²SCAN+rVV10": -0.84, "rev-vdW-DF2": -0.79, "optB88-vdW": -1.01, "HSE06-D3(BJ)": -0.89, "ωB97M-V": -0.87, "spread": "0.22 eV (26%)"}, "vibrations": "calculated", "desorption": {"log10_prefactor_per_second_at_250_C": 17.5, "log10_rate_constant_per_second": {"r²SCAN+rVV10": [8.8, 10.5, 11.6], "rev-vdW-DF2": [9.4, 11.0, 12.0], "optB88-vdW": [6.8, 8.9, 10.3], "HSE06-D3(BJ)": [8.2, 10.0, 11.2], "ωB97M-V": [8.5, 10.2, 11.4], "spread": [2.6, 2.1, 1.7]}}}, "fastest_reaction_by_r²SCAN+rVV10_at_250_C": {"equation": "OH* + Hacac → acac* + H₂O", "doubts": ["Its top is the highest structure on the lowest way through all that DFT's search calculated, and may be no true saddle.", "Some of these results are doubtful; see the notes after them."], "sort": "condensation of its O–H with the face's O–H group", "lengths_at_its_top_Å": {"O–H, parting": 2.33, "Si–O, parting": 2.37, "H–O, forming": 0.98, "Si–O, forming": 1.65}, "barrier_eV": {"r²SCAN+rVV10": 1.14, "rev-vdW-DF2": 1.24, "optB88-vdW": 1.19, "HSE06-D3(BJ)": 1.22, "ωB97M-V": 1.07, "spread": "0.17 eV (15%)"}, "reaction_energy_with_the_by_product_in_the_gas_eV": {"r²SCAN+rVV10": 0.31, "rev-vdW-DF2": 0.36, "optB88-vdW": 0.1, "HSE06-D3(BJ)": 0.22, "ωB97M-V": 0.09, "spread": "0.27 eV (87%)"}, "the_same_with_the_product_settled_to_a_lower_form_which_the_rates_do_not_use_eV": {"r²SCAN+rVV10": 0.0, "rev-vdW-DF2": 0.05, "optB88-vdW": -0.13, "HSE06-D3(BJ)": -0.03, "ωB97M-V": -0.12, "spread": "0.18 eV"}, "desorption_barrier_of_the_by_product_eV": {"r²SCAN+rVV10": 0.28, "rev-vdW-DF2": 0.21, "optB88-vdW": 0.26, "HSE06-D3(BJ)": 0.23, "ωB97M-V": 0.26, "spread": "0.07 eV (25%)"}, "vibrations": "calculated", "log10_prefactor_per_second_at_250_C": 11.7, "notes_on_the_results": {"doubts": ["An approximate top stands in for its transition state, so its rate is rough."]}}, "log10_rate_of_the_fastest_reaction_per_site_per_second": {"r²SCAN+rVV10": [-5.6, -4.7, -4.0], "rev-vdW-DF2": [-7.5, -6.2, -5.3], "optB88-vdW": [-4.3, -3.6, -3.1], "HSE06-D3(BJ)": [-6.1, -5.0, -4.3], "ωB97M-V": [-4.4, -3.7, -3.2], "spread": [3.2, 2.6, 2.2]}, "other_reactions": [{"equation": "Hacac → acac* + H*, by O–H scission, opening one of the face's Si–O bonds", "r²SCAN+rVV10": {"reaction_energy_eV": -1.02}, "notes_on_the_results": {"doubts": ["A path with a saddle 0.10 eV lower was passed over, for its poorer product or its other stages."]}}]}}, "inhibitor_layers": {"Ru(0001)": {"form": "a layer of C₅H₇O₂ from Hacac, held by C–Ru and O–Ru bonds (Hacac → C₅H₇O₂* + ½ H₂)", "molecules_in_the_cell": 4, "molecules_per_nm2": 2.5, "height_Å": 4.5, "bonds_to_the_face": {"C–Ru": {"for_each_molecule": 3.0, "mean_Å": 2.25}, "O–Ru": {"for_each_molecule": 1.8, "mean_Å": 2.17}}, "share_of_the_face_hidden_from_above": 0.89, "widest_opening_from_above_Å": 1.5, "widest_opening_with_one_missing_Å": 3.9, "energy_of_adding_the_first_eV": {"r²SCAN+rVV10": -2.35, "rev-vdW-DF2": -1.91, "optB88-vdW": -1.8, "spread": "0.55 eV (23%)"}}, "SiOCH": {"form": "a layer of C₅H₇O₂ from Hacac, held by O–Si bonds, in place of some of the face's OH (Hacac + OH* → C₅H₇O₂* + H₂O)", "doubts": ["Some of these results are doubtful; see the notes after them."], "molecules_in_the_cell": 1, "molecules_per_nm2": 0.7, "height_Å": 2.1, "bonds_to_the_face": {"O–Si": {"for_each_molecule": 2.0, "mean_Å": 1.8}}, "share_of_the_face_hidden_from_above": 0.25, "widest_opening_from_above_Å": 8.6, "face's_protons_left_in_the_cell": {"O–H": 1}, "energy_of_adding_the_first_eV": {"r²SCAN+rVV10": 0.0, "rev-vdW-DF2": 0.04, "optB88-vdW": -0.14, "HSE06-D3(BJ)": -0.03, "ωB97M-V": -0.12, "spread": "0.18 eV"}, "notes_on_the_results": {"doubts": ["By r²SCAN+rVV10 this form wouldn't be taken up in 100 s at 100 Pa and then stay for a second, between 100 and 300 °C, so the layer may not form.", "The layer that we call full hides 25% of the face, not counting the face's own groups, and has an opening 8.6 Å wide. Molecules in another form might fill that."]}}}, "precursor_on_a_full_layer": {"Ru(0001)": {"cell": "1.57 nm², with 156 atoms in the slab and its layer, 2×2 k-points and a cutoff of 540 eV", "doubts": ["Some of these results are doubtful; see the notes after them."], "not_searched": ["The clean face's reaction Ru(acac)₂(CO)₂ → C₁₂H₁₃O₆Ru* + H*, by C–H scission wasn't searched here.", "The products of scission of its Ru–acac bond didn't keep their bonds as DFT relaxed them."], "whole_molecule": {"held_by": "bonding of its C to the face's Ru, bonding of its O to the face's Ru, bonding of its Ru to the face's Ru and hydrogen bonding of its O to an inhibitor's H", "shortest_distances_Å": {"its C to the face's Ru": 1.95}, "height_of_its_Ru_above_the_undisturbed_layer's_highest_heavy_atom_Å": -3.2, "bader_charge_of_the_bound_molecule_e": -1.42, "binding_energy_eV": {"r²SCAN+rVV10": -1.19, "rev-vdW-DF2": -0.65, "optB88-vdW": -0.92, "spread": "0.54 eV (45%)"}, "vibrations": "estimated", "desorption": {"log10_prefactor_per_second_at_250_C": 22.8, "log10_rate_constant_per_second": {"r²SCAN+rVV10": [8.9, 11.5, "at once"], "rev-vdW-DF2": ["at once", "at once", "at once"], "optB88-vdW": [12.1, "at once", "at once"]}}}, "fastest_reaction_by_r²SCAN+rVV10_at_250_C": {"equation": "[C₅H₆O₂]H* + Ru(acac)₂(CO)₂ → [C₅H₆O₂]Ru(acac)(CO)₂* + Hacac, where the inhibitor's group is in square brackets", "doubts": ["Some of these results are doubtful; see the notes after them."], "sort": "an attack at the inhibitor's own O–H", "lengths_at_its_top_Å": {"O–H, parting": 2.31, "H–O, forming": 0.97, "Ru–O, forming": 2.6}, "barrier_eV": {"r²SCAN+rVV10": 2.76, "rev-vdW-DF2": 2.3, "optB88-vdW": 2.0, "spread": "0.76 eV (28%)"}, "top_eV": {"r²SCAN+rVV10": 1.56, "rev-vdW-DF2": 1.64, "optB88-vdW": 1.08, "spread": "0.56 eV (36%)"}, "reaction_energy_with_the_by_product_in_the_gas_eV": {"r²SCAN+rVV10": 0.62, "rev-vdW-DF2": 0.6, "optB88-vdW": 0.25, "spread": "0.37 eV (60%)"}, "vibrations": "estimated", "log10_prefactor_per_second_at_250_C": 16.1, "notes_on_the_results": {"doubts": ["Its saddle wasn't followed down to the reactants and the products."]}}, "log10_rate_of_the_fastest_reaction_per_site_per_second": {"r²SCAN+rVV10": [-19.0, -17.8, -15.4], "rev-vdW-DF2": [-22.3, -18.6, -16.0], "optB88-vdW": [-15.6, -13.2, -11.5], "spread": [6.7, 5.4, 4.5]}, "other_reactions": [{"doubts": ["Some of these results are doubtful; see the notes after them."], "r²SCAN+rVV10": {"top_eV": 0.24, "reaction_energy_eV": 0.17}, "notes_on_the_results": {"doubts": ["Its top is a constrained structure, and no saddle.", "At 250 °C its product mostly falls back.", "Its top is a structure with its reacting bonds held near the proposed lengths, since DFT's own scan from there met no smooth crest (a tenth of such scans rose by over 0.2 eV and then fell).", "Other bonds changed too, or an inhibitor was pushed up, and the energies include that."]}}], "notes_on_the_results": {"doubts": ["The search moved inhibitors by up to 5.8 Å across the face, and the energies include that. No barrier to those moves was calculated, so the layer may block more than this shows."]}}, "SiOCH": "It wasn't calculated, since this layer isn't shown to stay at any of these temperatures, by any of the methods."}, "precursor_on_a_layer_with_one_molecule_missing": {"Ru(0001)": {"cell": "1.57 nm², with 142 atoms in the slab and its layer, 2×2 k-points and a cutoff of 540 eV", "not_searched": ["No further reaction was searched, since in the learned potential the precursor reacts freely with the face itself."], "whole_molecule": {"held_by": "bonding of its C to the face's Ru, bonding of its O to the face's Ru and bonding of its Ru to the face's Ru", "shortest_distances_Å": {"its O to the face's Ru": 2.21, "its C to the face's Ru": 1.92}, "height_of_its_Ru_above_the_undisturbed_layer's_highest_heavy_atom_Å": 0.0, "bader_charge_of_the_bound_molecule_e": -1.22, "binding_energy_eV": {"r²SCAN+rVV10": -1.99, "rev-vdW-DF2": -1.3, "optB88-vdW": -1.43, "spread": "0.69 eV (35%)"}, "vibrations": "estimated", "desorption": {"log10_prefactor_per_second_at_250_C": 21.7, "log10_rate_constant_per_second": {"r²SCAN+rVV10": [-1.7, 2.8, 5.8], "rev-vdW-DF2": [6.5, 9.4, 11.4], "optB88-vdW": [4.9, 8.1, 10.3], "spread": [8.2, 6.6, 5.6]}}}, "fastest_reaction_by_r²SCAN+rVV10_at_250_C": {"equation": "Ru(acac)₂(CO)₂ → Ru(acac)₂(CO)* + CO*", "doubts": ["Some of these results are doubtful; see the notes after them."], "sort": "scission of its Ru–CO bond", "lengths_at_its_top_Å": {"Ru–C, parting": 2.69}, "barrier_eV": {"r²SCAN+rVV10": 0.41, "rev-vdW-DF2": 0.38, "optB88-vdW": 0.42, "spread": "0.04 eV (10%)"}, "top_eV": {"r²SCAN+rVV10": -1.57, "rev-vdW-DF2": -0.92, "optB88-vdW": -1.02, "spread": "0.65 eV (41%)"}, "reaction_energy_eV": {"r²SCAN+rVV10": -1.7, "rev-vdW-DF2": -1.05, "optB88-vdW": -1.17, "spread": "0.65 eV (38%)"}, "vibrations": "estimated", "log10_prefactor_per_second_at_250_C": 12.2, "notes_on_the_results": {"doubts": ["By r²SCAN+rVV10 at 250 °C its product mostly falls back, so its rate rests on the assumed further step, and would be higher if that is quicker, as when its parts move apart on the metal or one of them desorbs."]}}, "log10_rate_of_the_fastest_reaction_per_site_per_second": {"r²SCAN+rVV10": [-4.3, -3.6, -4.9], "rev-vdW-DF2": [-6.2, -8.6, -10.2], "optB88-vdW": [-4.9, -7.5, -9.3], "spread": [1.9, 5.0, 5.3]}}, "SiOCH": "It wasn't calculated, since this layer isn't shown to stay at any of these temperatures, by any of the methods."}, "comparison": {"about": "These are calculated steps on ideal slabs, and no forecast of whether or where a film grows, even where the methods agree. A rule that we built on such steps called 22 of 50 published cases of selective deposition rightly (44%), where always saying “no selectivity” gets 25. What follows comes from the same states as the rates above. The precursor's uptake is how often an empty site gains it for at least a second. Where the bound molecule stays that long, every collision is assumed to count, less any that a calculated saddle before that state turns back. Otherwise it's the collisions times the chance of its likeliest reaction that leaves its central atom there. It has a range where a product can fall back or carry that atom off, or where the whole molecule, if it ignored its neighbours, would fill most sites but leaves within a second, as the further step that uses that state up takes a second or no time. Where r²SCAN+rVV10 has a by-product leave within that second, its calculated exit is the further step, and gives no range. By our own criterion the inhibitor stays where a lone molecule takes the layer's form within 100 s at 100 Pa, and then can't return to the gas within a second. A form that loses an H to a metal, or an acidic one to a bare metallic nitride's N or a metal's adsorbed O (whose hop to the metal is assumed), stays instead unless it's over 0.2 eV uphill in free energy, with that H adsorbed or gone as H₂ at 0.1 Pa, and always where we lack the H's energy. The layer is then taken to be complete, unless heat removes one of its molecules, or takes one over the top of a scission on a metal (other than a β hydrogen's), within a second, which may only thin it, and the precursor then has no rate. Nor has it where a form that wouldn't last crosses such a top, or loses one of two fragments other than H, sooner than it returns to the gas. Otherwise, where no form stays the surface is taken to be clean, though a few molecules may still break there, and where only another form does, whose layer wasn't calculated, the precursor has no rate. A layer is full by our own cut-off on what a further molecule gains, and a missing molecule's site is as it was before the inhibitor came. Further bonds, cross-links and reactions of a molecule's leftover ligands are left out, and only a few sorts of loss were searched. A form that has given off a by-product is assumed not to return, though on a hydroxylated oxide it might, by taking a neighbouring OH's proton.", "the_inhibitor's_fate": {"Ru(0001)": {"note": "These leave out its decomposition, which has no calculated rate.", "r²SCAN+rVV10": ["stays unless it decomposes", "stays unless it decomposes", "stays unless it decomposes"], "rev-vdW-DF2": ["stays unless it decomposes", "stays unless it decomposes", "stays but may not fill its layer"], "optB88-vdW": ["stays unless it decomposes", "stays unless it decomposes", "stays but may not fill its layer"]}, "SiOCH": {"r²SCAN+rVV10": ["reacts too slowly to stay", "reacts too slowly to stay", "reacts too slowly to stay"], "rev-vdW-DF2": ["reacts too slowly to stay", "reacts too slowly to stay", "reacts too slowly to stay"], "optB88-vdW": ["reacts too slowly to stay", "reacts too slowly to stay", "reacts too slowly to stay"], "HSE06-D3(BJ)": ["reacts too slowly to stay", "reacts too slowly to stay", "reacts too slowly to stay"], "ωB97M-V": ["reacts too slowly to stay", "reacts too slowly to stay", "reacts too slowly to stay"]}}, "log10_of_the_precursor's_uptake_on_Ru(0001)_over_that_on_SiOCH": {"without the inhibitor": {"r²SCAN+rVV10": ["10.5 to 12.1", 10.6, 10.0], "rev-vdW-DF2": [12.4, 11.4, 10.7], "optB88-vdW": ["6.4 to 9.2", 7.9, 7.4], "spread": [6.0, 3.5, 3.3]}}, "at_250_C": {"the inhibitor": "By r²SCAN+rVV10, on Ru(0001) the inhibitor stays unless it decomposes, and on SiOCH it reacts too slowly to stay. On Ru(0001) no rate is given for the layer's loss by heat or H₂. On SiOCH the inhibitor would react in about 10^4.7 s, so a longer dose or a slightly lower barrier would leave some of it. On SiOCH the inhibitor's own barrier is rough, as its top is no saddle. The film's own surface is like Ru(0001), so in this model further doses of the inhibitor would fare on the film as they do there.", "without the inhibitor": "By r²SCAN+rVV10, on Ru(0001) the precursor binds by 4.3 eV and stays, and is assumed to be taken up at every collision, which is an upper limit, as any barrier on its way in is left out. On Ru(0001) its bound state already has a bond far longer than in the gas, and so is partly reacted. On SiOCH the precursor is taken up by reacting (O–H* + Ru(acac)₂(CO)₂ → O–Ru(acac)(CO)₂* + Hacac (one of its paths)), at about 10^-7 s⁻¹. Its calculated uptake is at least tenfold faster on Ru(0001) by all 3 methods."}}, "run_times": {"about": "Measured hours of all the calculations that this pair draws on, most of which other records share. A card is a GPU.", "programs": ["dft", "dft", "PET-MAD-S 1.6.0", "dft-python", "simple-dftd3 1.7"], "r²SCAN+rVV10": {"core_hours": 3678.25}, "rev-vdW-DF2": {"core_hours": 323.56}, "optB88-vdW": {"core_hours": 363.36}, "HSE06-D3(BJ)": {"core_hours": 29.71, "card_hours": 0.06}, "ωB97M-V": {"core_hours": 139.51, "card_hours": 0.13}, "searches, and other runs": {"core_hours": 799.37, "card_hours": 0.28}}}